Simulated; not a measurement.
{"formula": "Mg2GaAs", "space_group": "R-3m", "property": "relaxed structure and formation energy", "method": {"name": "r²SCAN", "program": "dft", "known_error": "On compounds other than oxides and halides in our tests, it missed measured formation enthalpies by 0.06 eV per atom and volumes by 1.6% on average. Its competing phases and elements may have used any of our builds. Put on one zero, their energies agreed within 0.13 meV per atom in nine of ten, but about one magnetic run in fifty ended in another state."}, "notes": ["A learned potential took the relaxation's first steps, and DFT finished it. No distortion of lower symmetry was looked for, except any that an order of spins or orbitals brings, so the crystal may be unstable against one.", "The hull is built from a list of measured and predicted phases of these elements, in the same method. Most of those were relaxed by a learned potential and then loosely by DFT, which in a few left the potential's cell as it was.", "The states at the Fermi level are averaged over about 0.1 eV.", "A label such as Mg1 counts that element's sites, in the structure's order.", "Our list of phases has no other structure of this formula, so none was compared."], "values": {"formation_energy_eV_per_atom": -0.46, "energy_above_hull_meV_per_atom": 92, "cohesive_energy_eV_per_atom": 2.74, "band_gap_eV": 0.0, "states_at_fermi_level_per_eV_per_atom": 0.25, "unenhanced_sommerfeld_coefficient_mJ_per_K2_per_mol_of_atoms": 0.6, "density_g_per_cm3": 3.72, "volume_Å3_per_atom": 21.56, "magnetic_order": "none", "dimensions_of_bonding": 3, "is_polar": false, "nearest_neighbours_Å": {"Ga–Ga": 2.56, "Mg–As": 2.58, "Mg–Ga": 2.71}, "neighbours": {"Mg1": "4 Ga (1 at 2.71 and 3 at 3.08 Å), 3 As at 2.85 Å and 3 Mg at 3.40 Å", "Mg2": "4 As (3 at 2.58 and 1 at 2.78 Å) and 6 Mg (3 at 3.08 and 3 at 3.40 Å) [MgAs₄ tetrahedron]", "Ga": "3 Ga at 2.56 Å and 4 Mg (1 at 2.71 and 3 at 3.08 Å)", "As": "7 Mg (3 at 2.58, 1 at 2.78 and 3 at 2.85 Å)"}, "lowest_mixture_of_other_formulas": [{"formula": "Mg3As2", "space_group": "Ia-3", "share_of_atoms": 0.625, "formation_energy_eV_per_atom": -0.794, "structure_is_from": "the Materials Project"}, {"formula": "MgGa2", "space_group": "P6_3/mmc", "share_of_atoms": 0.375, "formation_energy_eV_per_atom": -0.149, "structure_is_from": "the Materials Project"}], "energy_above_that_mixture_meV_per_atom": 92}, "structure": {"cell": {"a": 4.208, "c": 33.739}, "sites": [["Mg", "6c", 0, 0, 0.0985], ["Mg", "6c", 0, 0, 0.3052], ["Ga", "6c", 0, 0, 0.1786], ["As", "6c", 0, 0, 0.3875]], "relaxed_in": "r²SCAN", "before_relaxation": {"source": "a calculated one from the Alexandria database", "space_group": "R-3m", "cell": {"a": 4.252, "c": 33.846}, "sites": [["Mg", "6c", 0, 0, 0.0984], ["Mg", "6c", 0, 0, 0.3054], ["Ga", "6c", 0, 0, 0.1801], ["As", "6c", 0, 0, 0.3881]]}}, "notes_on_the_results": {"notes": ["Through its 3 As, Mg1 shares edges with 3 Mg, and corners with 12 Mg (Mg–As–Mg 95 to 168°). Through its 4 As, Mg2 shares edges with 6 Mg, and corners with 12 Mg (Mg–As–Mg 109 to 168°). That count leaves out Ga.", "The formation energy is relative to hcp Mg, α-Ga and black As (not its usual form).", "No moments survive from a start with parallel spins.", "Its electrons could fill whole bands, but these overlap the next by at least 1.84 eV."]}, "run_times": {"relaxation_and_ground_state": ["The learned potential PET-MAD, first guess at the structure, which DFT may not use (8 atoms): 15 s on 4 vCPUs (Intel Xeon).", "r²SCAN single point, 4 runs (8 atoms): from 4 s (64 k-points, spin-polarised) to 7 s (675 k-points) on 4 vCPUs (AMD EPYC), summing to 21 s.", "r²SCAN relaxation, 2 runs (8 atoms): 8 s (338 k-points, 5 steps) and 11 s (675 k-points, 4 steps) on 16 vCPUs (Intel Xeon).", "r²SCAN single point with band energies (8 atoms, 338 k-points, bands at 144 k-points): 10 s on 16 vCPUs (Intel Xeon).", "Together these used 10 vCPU-minutes."]}}